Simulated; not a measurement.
{"formula": "Rb2KInCl4", "space_group": "P2/m", "property": "spin–orbit splittings at the band edges", "method": {"name": "r²SCAN with spin–orbit coupling", "program": "dft", "known_error": "In our tests on 11 semiconductors with no atom heavier than tellurium, r²SCAN's split-off energies were typically 5% under the measured ones (in Carrier and Wei, arXiv:cond-mat/0403409), while its gaps are usually too narrow, and its spin splittings have had only one test against measurement (Sakano et al., arXiv:1205.3005)."}, "notes": ["The bands, and so the gap, were made self-consistent with spin–orbit coupling, with no atom moved.", "The crystal has an inversion, which with time reversal keeps every level twofold, so no band's spins are split.", "Coordinates of k are in the reciprocal axes of the conventional cell.", "The remaining notes are on the crystal's structure and ground state.", "The gap of a halide in r²SCAN+rVV10 is typically 25 to 35% too narrow, by our tests."], "structure": {"cell": {"a": 7.817, "b": 4.539, "c": 7.893, "beta": 109.44}, "sites": [["Rb", "1a", 0, 0, 0], ["Rb", "1f", 0, 0.5, 0.5], ["K", "1e", 0.5, 0.5, 0], ["In", "1g", 0.5, 0, 0.5], ["Cl", "2m", 0.2617, 0, 0.7572], ["Cl", "2n", 0.2589, 0.5, 0.2486]], "relaxed_in": "r²SCAN+rVV10", "starting_structure": "a calculated one from the Alexandria database"}, "values": {"r²SCAN_gap_without_the_coupling_eV": 3.58, "r²SCAN_gap_with_the_coupling_eV": 3.56, "valence_top_at": "zone-boundary point k = (0.5, 0.5, 0)", "conduction_bottom_at": "zone-boundary point k = (0.5, 0, 0)", "valence_spin_splitting_meV": 0, "valence_spin_splitting_coefficient_α_eV_Å": 0, "conduction_spin_splitting_meV": 0, "conduction_spin_splitting_coefficient_α_eV_Å": 0}, "ground_state": {"method": "r²SCAN+rVV10", "program": "dft", "energy_above_hull_meV_per_atom": 56, "magnetic_order": "none"}, "notes_on_the_results": {"notes": ["Without the coupling, neither edge is a threefold level that lies clear of the other bands, so no split-off energy is given."]}, "run_times": {"this_property": ["r²SCAN single point, 2 runs (8 atoms): 8 s (32 k-points) and 20 s (128 k-points) on 4 vCPUs (Intel Xeon).", "r²SCAN single point with band energies, 2 runs (8 atoms, 32 k-points): 8 s (bands at 19 k-points) and 14 s (bands at 94 k-points) on 4 vCPUs (Intel Xeon).", "r²SCAN+SOC single point with band energies (8 atoms, 32 k-points, with a search for the band edges over many further k-points): 4 s on 16 vCPUs (AMD EPYC).", "Together these used 4.4 vCPU-minutes."]}}